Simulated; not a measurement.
{"formula": "TiCrRhZn", "space_group": "F-43m", "property": "optical response and colour of a metal", "method": {"name": "r²SCAN", "program": "dft", "known_error": "In our tests on 21 metals, its reflectance near 633 nm missed the measured one by 4 percentage points in the median, but by 19 to 28 in copper, TiN and AuAl₂, and in an earlier test by 38 in VN."}, "notes": ["The spectrum is that of independent particles, without local fields or spin–orbit coupling. The free electrons' damping isn't calculated, but taken as 0.1 eV. The transitions between bands are smeared by 0.1 eV, and their lifetimes, which would smooth peaks and dips, are left out.", "A reflectance is a flat surface's at normal incidence, and the colour is that of its mirror reflection in daylight. They and ε are means over polarisations. The film is free-standing and has that mean ε, and the sunlight is AM1.5G. The sphere is far smaller than the wavelength, and a value for a range is a mean over photon energy. The dip is the lowest clear local minimum from 390 to 750 nm, and its place is only rough.", "These are the figures of the magnetic order that is given, and can change much with that order. The plasma energy and colour can be far off if the moments are false.", "The lowest plasmon is taken as the first energy at which ε₁ rises through zero with an ε₂ under 2, or under 5 if that zero is sharp. The strongest peak of energy loss can lie far higher. Over 8 eV ε₁ often grazes zero, so the plasmon can be many eV wide, and another zero could have counted. Its energy hasn't been tested against measurement.", "The remaining notes are on the crystal's structure and ground state.", "r²SCAN puts the magnetic metals Cr, Fe and Co too low in energy beside many of their compounds, so one that has been made can seem unstable, most of all where that element is among its competing phases.", "r²SCAN can give a metal moments that are too large, or that the real one lacks, and can choose the wrong order."], "values": {"unscreened_plasma_energy_of_free_electrons_eV": 1.61, "lowest_plasmon_eV": 14.94, "interband_onset_eV": null, "reflectance_percent": {"450 nm": 48, "550 nm": 49, "633 nm": 56, "650 nm": 57}, "permittivity_at_633_nm": {"ε1": 3.6, "ε2": 27}, "dip_in_reflectance": {"wavelength_nm": 450, "reflectance_percent": 48}, "interband_ε2": {"0.5 eV": 31, "0.75 eV": 23, "1 eV": 19, "1.25 eV": 32, "1.5 eV": 40, "2 eV": 26, "3 eV": 21, "5 eV": 7.8}, "colour_CIELAB": {"L*": 77, "a*": 3, "b*": 2, "C*": 4}, "sunlight_absorbed_by_an_opaque_piece_percent": 45, "daylight_through_a_10_nm_film_percent": 21, "absorption_of_a_small_sphere_in_water_um2_per_um3": {"400 to 700 nm": 10, "700 to 1350 nm": 2.5}, "mean_interband_ε2_from_800_to_2500_nm": 28}, "structure": {"cell": {"a": 6.083}, "sites": [["Ti", "4a", 0, 0, 0], ["Cr", "4c", 0.25, 0.25, 0.25], ["Rh", "4d", 0.75, 0.75, 0.75], ["Zn", "4b", 0.5, 0.5, 0.5]], "relaxed_in": "r²SCAN", "starting_structure": "a calculated one from the Open Quantum Materials Database"}, "ground_state": {"method": "r²SCAN", "program": "dft", "energy_above_hull_meV_per_atom": 37, "magnetic_order": "ferromagnetic"}, "notes_on_the_results": {"notes": ["The mean ε₁ first rises through zero at 0.18 eV, but with an ε₂ of 54 that is too damped to count as a plasmon. The lowest zero that is sharp, or has little loss, is the plasmon at 14.94 eV.", "Up to 8 eV, the mean ε₂ of the transitions between bands has local peaks of 31 at 0.5 eV, 42 at 1.4 eV and 24 at 3.5 eV. It is already over 1 at 0.3 eV, the lowest energy that is looked at, so no onset is given. A clear window, in which it stays under 1 just above the plasmon, is looked for only where the plasmon lies under 5 eV.", "The absorption of a small sphere of it in water has no strong, clear peak between 0.5 and 5 eV, but rises to 68 μm² per μm³ by 5 eV. The sphere's plasmon needs ε₁ near −3.5 and a small ε₂."]}, "run_times": {"this_property": ["r²SCAN single point with independent-particle optics (4 atoms, 16×16×16 k-mesh, 64 bands, k·p interpolation between the k-points, spin-polarised): 2.1 min on 4 vCPUs (Intel Xeon)."]}}